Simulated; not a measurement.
{"formula": "GeSiS4", "space_group": "I-4", "property": "point defect", "of": {"defect": "S vacancy"}, "method": {"name": "DD-RSH-CAM supercell at one k-point, with the atoms held where r²SCAN left them after a search in PBEsol, and corrected for its size", "program": "VASP 6.6.1, with our DFT code for the band gap and the permittivities, and pydefect 0.10.1 for the correction", "known_error": "Seven anion vacancies' levels were 0.2 eV from measured ones on average."}, "notes": ["Charges from +2 to −2 were calculated, in a supercell of 48 atoms whose images lie 11.2 Å apart. There, at one mean-value k-point, away from Γ, VASP relaxed 14 defect structures with PBEsol, and then, with r²SCAN, the best at each charge that the defect held. A relaxation stops, often at its first step in the second functional, once it is predicted to gain under 4 meV more in the first or 8 meV in the second, and that gain is counted. One that runs out of steps may have up to 50 meV left. The size correction (after Kumagai and Oba) uses a static permittivity of 7.2 to 8.6 by axis.", "Only the nearest neighbours are listed, so longer bonds may be left out.", "The remaining notes are on the crystal's structure and ground state.", "The gap in r²SCAN is typically 20 to 30% too narrow, by our tests."], "structure": {"cell": {"a": 5.616, "c": 8.853}, "sites": [["Ge", "2a", 0, 0, 0], ["Si", "2c", 0, 0.5, 0.25], ["S", "8g", 0.223, 0.2591, 0.1288]], "relaxed_in": "r²SCAN", "starting_structure": "a calculated one from the Alexandria database"}, "values": {"host_band_gap_eV": 4.34, "stable_charges": [2, 0, -1, -2], "transition_levels": [{"charges": "+2/0", "above_valence_band_eV": 1.48, "below_conduction_band_eV": 2.86}, {"charges": "0/-1", "above_valence_band_eV": 3.29, "below_conduction_band_eV": 1.05}, {"charges": "-1/-2", "above_valence_band_eV": 3.6, "below_conduction_band_eV": 0.74}]}, "ground_state": {"method": "r²SCAN", "program": "our DFT code", "energy_above_hull_meV_per_atom": 9, "magnetic_order": "none"}, "notes_on_the_results": {"notes": ["VASP then ran DD-RSH-CAM on five of the defect's structures and on the perfect cell, with the atoms held. Those are the states that were stable in r²SCAN or might become so, and the hybrid hasn't tested any other charge. The valence-band top is the perfect cell's highest level, moved by r²SCAN's step from its k-point to the true top, and the gap of 4.3 eV is DD-RSH-CAM's by our DFT code. DD-RSH-CAM's share of exact exchange falls from 100% at short range to 19% at long range, which is the inverse of the crystal's electronic permittivity, and is half way between at 0.4 Å.", "As the Fermi level rises through the gap, the defect's charge goes from +2 to 0, then −1, then −2. (+2/0) lies 1.48 eV above the valence-band top and 2.86 eV below the conduction-band bottom. It takes more than one electron at once (negative U), and there the charge +1 lies 0.47 eV higher. (0/−1) lies 3.29 eV above the valence-band top and 1.05 eV below the conduction-band bottom. (−1/−2) lies 3.60 eV above the valence-band top and 0.74 eV below the conduction-band bottom.", "Counting from the valence-band top, the study from r²SCAN's energies, in HSE06's gap of 3.6 eV, has (+2/0) at 1.03 eV; (0/−1) at 2.77 eV; (−1/−2) at 3.16 eV. That puts (+2/0) 2.55 eV, (0/−1) 0.81 eV and (−1/−2) 0.42 eV below HSE06's conduction-band bottom.", "At a charge of +2, one Si atom nearby moves 1.3 Å away from the site, and then has 4 S at 2.09 to 2.44 Å. At a charge of 0, its nearest Si (at first 2.13 Å away) moves about 0.2 Å inwards, and its nearest Ge (at first 2.23 Å away) moves about 0.35 Å inwards. At a charge of −1, with one unpaired electron and 62% of the atoms' spin on one Si, one Ge and one S, its nearest Si (at first 2.13 Å away) moves about 0.15 Å inwards, and its nearest Ge (at first 2.23 Å away) moves about 0.4 Å inwards. At a charge of −2, its nearest Si (at first 2.13 Å away) moves about 0.2 Å inwards, and its nearest Ge (at first 2.23 Å away) moves about 0.4 Å inwards."]}, "run_times": {"this_property": ["Our DFT code, r²SCAN DFPT permittivity and Born charges with their ground state (6 atoms, 4×4×4 k-mesh, further k-points of its own for the field's response): 15 s on 4 vCPUs (AMD EPYC).", "Our DFT code, RPA@r²SCAN dielectric matrix at one q-point with its ground state (6 atoms, 4 k-points, 1,253 empty bands, 150 eV screening cutoff): 12 s on 16 vCPUs (AMD EPYC).", "Our DFT code, DD-RSH-CAM single point (6 atoms, 4×4×4 k-mesh): 25 s on 16 vCPUs (Intel Xeon).", "Our DFT code, DD-RSH-CAM's screened stand-in single point with band energies (6 atoms, 4×4×4 k-mesh, bands at 2 k-points): 14 s on 16 vCPUs (AMD EPYC).", "Our DFT code, r²SCAN single point (6 atoms, 4×4×4 k-mesh): 13 s on 4 vCPUs (AMD EPYC 7571).", "Our DFT code, HSE06 single point with band energies (6 atoms, 4×4×4 k-mesh, bands at 2 k-points): 17 s on 16 vCPUs (AMD EPYC).", "Our DFT code, r²SCAN single point with band energies (6 atoms, 5×5×5 k-mesh, bands at 4 k-points): 7 s on 4 vCPUs (AMD EPYC).", "Our DFT code, r²SCAN DFPT Γ-point phonons, permittivity and Born charges with their ground state (6 atoms, 4×4×4 k-mesh, further k-points of its own for the field's response): 29 s on 4 vCPUs (Intel Xeon Platinum 8488C).", "pydefect, finite-size charge corrections, 18 runs: 1 to 3 s each on 4 vCPUs, summing to 37 s.", "Its runs, timed or not, include those on the perfect crystal, and the semilocal search for the defect's structures."]}}